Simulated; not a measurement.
{"material": "Re(0001) on MgTiO₃(0001) (ilmenite structure)", "family": "metal films on oxides and halides", "design": {"metal": "Re(0001)", "substrate": "MgTiO3(0001)"}, "interface": "Re(0001) on MgTiO₃(0001) (ilmenite structure)", "metal_structure": "hcp", "model": "A clean film on a clean face, at 0 K. It is strained to a common cell with at least six of its atoms to a layer, and never to a smaller one or a multiple of that, even where the two lattices match, so it usually meets the face at many different sites. The work of adhesion is the work to part them, or twice the metal's surface energy if that is less. The contact angle follows from it by the Young–Dupré equation.", "method": "r²SCAN+rVV10 with PAW at 450 eV, in the DFT code. The learned potential PET-MAD searched for the face's reconstruction and the film's placing, and DFT relaxed the lowest that it found, with the ceramic's lower half held and the film's outer layers rigid. There is no dipole correction. Each material's crystal and surface energy, and an insulator's band edges, were calculated once beforehand, and aren't among this design's timed runs.", "check_against_measurements": {"summary": "The work of adhesion was compared with published wetting, mostly read at second hand (Harding 1970, Ogino 1973, Li 1992, Gladkikh 2015, and others). Nearly all is of liquid drops, whose works were divided by 0.78, the median ratio of the liquids' measured tensions to the calculated surface energies. On 46 pairs, changes were 0.73 J/m² off, against 0.84 for predicting none, but changes of substrate alone were no better than predicting none, and Fe, Co and Ni on silica came out about 1 J/m² too low. So the least change is supported only for a change of metal. A single contact angle, fitted to all pairs, does better, at 0.60. Pairs that reacted in the laboratory were left out, though some are allowed here, such as Ti on MgO. The angle was not scored, and the height and the barrier are unchecked. Three pairs that were found later, on Y₂O₃ and BaTiO₃, were missed by 0.4 to 0.6 J/m², and leave those figures nearly as they are. Only 16 of the listed crystals were compared, so the rest are unchecked, as are films of Sb, Bi and compounds.", "properties": {"work of adhesion": {"bar": "missed, with an error in a change of 0.73 J/m² where at most 0.45 was allowed, and 73% of signs right where 80% were needed", "least_change_taken_as_resolved": "0.8 J/m²"}}, "failed": {"a work of adhesion's change between two substrates": "an error in a change of 0.68 J/m², against a bar of 0.45 and 0.60 for predicting no change"}}, "warnings": ["There is no Hubbard U, and no spin unless the metal is a magnet, so electrons that pass to the oxide's cations are poorly described."], "work_of_adhesion_J_per_m2": 0.95, "work_to_part_J_per_m2": 0.95, "work_to_part_before_sides_relax_J_per_m2": 1.31, "work_to_part_by_PET_MAD_J_per_m2": 0.75, "given_back_as_sides_relax_J_per_m2": {"film": 0.12, "ceramic": 0.24}, "contact_angle_degrees": 135, "metal_surface_energy_J_per_m2": 3.21, "ceramic_surface_energy_mean_of_both_faces_J_per_m2": 1.4, "first_layer_above_highest_ceramic_atom_angstrom": 2.3, "first_layer_to_nearest_ceramic_atom": {"Re–Mg": {"least_angstrom": 2.66, "mean_angstrom": 2.98, "film_atoms": 13, "film_atoms_near_the_least": 9, "near_means_within_angstrom": 0.35}, "Re–O": {"least_angstrom": 2.47, "mean_angstrom": 2.69, "film_atoms": 13, "film_atoms_near_the_least": 9, "near_means_within_angstrom": 0.35}, "Re–Ti": {"least_angstrom": 3.53, "mean_angstrom": 3.83, "film_atoms": 13, "film_atoms_near_the_least": 6, "near_means_within_angstrom": 0.35}}, "in_the_top_angstrom_of_a_cell_of_the_bare_face": "1 Mg and 3 O", "area_angstrom2": 88.1, "film_principal_strains": [0.0164, 0.0164], "angle_as_laid_between_film_shortest_in_plane_bond_and_face_shortest_repeat_degrees": 13.9, "k_mesh": [3, 3, 1], "electron_barrier_with_HSE06_edges_eV": 1.11, "ceramic_HSE06_gap_on_its_mesh_eV": 5.34, "barrier_range_over_the_middle_atoms_eV": 0.45, "barrier_definition": "The bulk's HSE06 conduction edge, lined up on the electrostatic potential at the slab's middle atoms, less the slab's r²SCAN+rVV10 Fermi level. The range is the span of those atoms' line-ups. That span is between single sites of a thin, relaxed slab, and isn't the mean's error. In 173 test designs the innermost atoms alone moved the mean by at most about 0.25 eV.", "bulk_HSE06_and_r2SCAN_edges_seconds_on_16_CPUs": 20, "crystals": ["MgTiO₃ is indexed in R-3, with a = 5.043 Å, c = 13.833 Å, as DFT relaxed it. It started from the Crystallography Open Database's entry 9003758, which PET-MAD relaxed first."], "structure_relaxed_by_PET_MAD": {"cell_angstrom": [[10.087, 0.0, 0.0], [5.043, 8.735, 0.0], [0.0, 0.0, 27.221]], "elements": ["Mg", "Mg", "Mg", "Mg", "O", "O", "O", "O", "O", "O", "O", "O", "O", "O", "O", "O", "Ti", "Ti", "Ti", "Ti", "Ti", "Ti", "Ti", "Ti", "O", "O", "O", "O", "O", "O", "O", "O", "O", "O", "O", "O", "Mg", "Mg", "Mg", "Mg", "Mg", "Mg", "Mg", "Mg", "O", "O", "O", "O", "O", "O", "O", "O", "O", "O", "O", "O", "Ti", "Ti", "Ti", "Ti", "Ti", "Ti", "Ti", "Ti", "O", "O", "O", "O", "O", "O", "O", "O", "O", "O", "O", "O", "Mg", "Mg", "Mg", "Mg", "Re", "Re", "Re", "Re", "Re", "Re", "Re", "Re", "Re", "Re", "Re", "Re", "Re", "Re", "Re", "Re", "Re", "Re", "Re", "Re", "Re", "Re", "Re", "Re", "Re", "Re", "Re", "Re", "Re", "Re", "Re", "Re", "Re", "Re", "Re", "Re", "Re", "Re", "Re", "Re", "Re", "Re", "Re", "Re", "Re", "Re", "Re", "Re", "Re", "Re", "Re", "Re"], "positions_angstrom": [[2.519, 1.453, 5.5], [5.041, 5.821, 5.5], [7.562, 1.453, 5.5], [10.084, 5.821, 5.5], [3.491, 3.042, 5.79], [6.013, 7.41, 5.79], [8.534, 3.042, 5.79], [11.056, 7.41, 5.79], [5.7, 1.501, 5.789], [8.222, 5.868, 5.789], [10.744, 1.501, 5.789], [13.265, 5.868, 5.789], [5.932, 4.185, 5.789], [8.453, 8.552, 5.789], [10.975, 4.185, 5.789], [13.497, 8.552, 5.789], [15.128, 8.733, 6.62], [12.606, 4.366, 6.62], [10.085, 8.733, 6.62], [7.563, 4.366, 6.62], [5.042, 2.91, 7.114], [7.563, 7.278, 7.114], [10.085, 2.91, 7.114], [12.607, 7.278, 7.114], [4.088, 4.294, 7.987], [6.609, 8.661, 7.987], [9.131, 4.294, 7.987], [11.653, 8.661, 7.987], [4.322, 1.392, 7.987], [6.844, 5.76, 7.987], [9.365, 1.392, 7.987], [11.887, 5.76, 7.987], [6.716, 3.046, 7.987], [9.238, 7.413, 7.987], [11.76, 3.046, 7.987], [14.281, 7.413, 7.987], [2.522, 1.456, 8.915], [5.043, 5.824, 8.915], [7.565, 1.456, 8.915], [10.086, 5.824, 8.915], [0.0, 0.001, 9.428], [2.569, 4.353, 9.445], [5.036, 0.052, 9.446], [7.527, 4.339, 9.445], [1.004, 1.415, 10.524], [3.33, 6.006, 10.456], [6.108, 1.604, 10.403], [8.476, 5.752, 10.532], [3.231, -0.119, 10.462], [5.65, 4.49, 10.402], [8.357, 0.165, 10.52], [10.961, 4.465, 10.532], [3.379, 2.645, 10.404], [5.773, 7.158, 10.523], [8.583, 2.86, 10.462], [10.834, 7.268, 10.539], [5.047, 2.917, 11.287], [7.432, 7.212, 11.364], [10.221, 2.83, 11.363], [12.623, 7.435, 11.363], [2.712, 1.315, 11.824], [4.833, 5.74, 11.823], [7.599, 1.69, 11.821], [10.092, 5.826, 11.667], [6.696, 3.121, 12.482], [8.839, 6.724, 12.804], [11.865, 2.549, 12.772], [13.999, 7.18, 12.73], [4.041, 4.242, 12.479], [6.971, 8.532, 12.733], [9.942, 4.293, 12.807], [12.045, 9.005, 12.778], [4.4, 1.376, 12.49], [6.368, 5.929, 12.772], [9.306, 1.774, 12.731], [11.498, 6.463, 12.804], [15.136, 8.745, 12.736], [12.173, 4.467, 12.932], [10.231, 8.304, 12.923], [7.874, 4.701, 12.927], [11.345, 6.834, 15.118], [14.009, 7.538, 15.089], [14.659, 10.332, 15.091], [15.376, 12.992, 15.118], [16.753, 8.373, 15.089], [17.392, 11.052, 15.082], [18.368, 13.643, 15.273], [19.376, 9.101, 15.266], [20.183, 11.665, 15.218], [21.051, 14.381, 15.082], [22.104, 9.549, 15.081], [22.804, 12.241, 15.276], [18.693, 6.419, 15.116], [16.679, 14.106, 17.242], [14.406, 6.086, 17.271], [15.143, 8.745, 17.181], [15.891, 11.431, 17.196], [17.094, 6.756, 17.197], [17.815, 9.44, 17.269], [18.614, 12.076, 17.292], [19.819, 7.4, 17.239], [20.609, 10.089, 17.292], [21.334, 12.811, 17.295], [12.442, 8.052, 17.195], [13.207, 10.712, 17.271], [24.058, 13.472, 17.242], [11.265, 6.956, 19.496], [13.981, 7.628, 19.496], [14.756, 10.316, 19.496], [15.532, 13.004, 19.496], [16.696, 8.3, 19.496], [17.472, 10.988, 19.496], [18.248, 13.676, 19.496], [19.412, 8.972, 19.496], [20.188, 11.66, 19.496], [20.964, 14.348, 19.496], [22.127, 9.644, 19.496], [22.903, 12.332, 19.496], [18.636, 6.284, 19.496], [16.696, 14.124, 21.721], [14.369, 6.06, 21.721], [15.144, 8.748, 21.721], [15.92, 11.436, 21.721], [17.084, 6.732, 21.721], [17.86, 9.42, 21.721], [18.636, 12.108, 21.721], [19.8, 7.404, 21.721], [20.576, 10.092, 21.721], [21.352, 12.78, 21.721], [12.429, 8.076, 21.721], [13.205, 10.764, 21.721], [24.067, 13.452, 21.721]]}, "structure_relaxed_by_DFT": {"cell_angstrom": [[10.087, 0.0, 0.0], [5.043, 8.735, 0.0], [0.0, 0.0, 27.221]], "elements": ["Mg", "Mg", "Mg", "Mg", "O", "O", "O", "O", "O", "O", "O", "O", "O", "O", "O", "O", "Ti", "Ti", "Ti", "Ti", "Ti", "Ti", "Ti", "Ti", "O", "O", "O", "O", "O", "O", "O", "O", "O", "O", "O", "O", "Mg", "Mg", "Mg", "Mg", "Mg", "Mg", "Mg", "Mg", "O", "O", "O", "O", "O", "O", "O", "O", "O", "O", "O", "O", "Ti", "Ti", "Ti", "Ti", "Ti", "Ti", "Ti", "Ti", "O", "O", "O", "O", "O", "O", "O", "O", "O", "O", "O", "O", "Mg", "Mg", "Mg", "Mg", "Re", "Re", "Re", "Re", "Re", "Re", "Re", "Re", "Re", "Re", "Re", "Re", "Re", "Re", "Re", "Re", "Re", "Re", "Re", "Re", "Re", "Re", "Re", "Re", "Re", "Re", "Re", "Re", "Re", "Re", "Re", "Re", "Re", "Re", "Re", "Re", "Re", "Re", "Re", "Re", "Re", "Re", "Re", "Re", "Re", "Re", "Re", "Re", "Re", "Re", "Re", "Re"], "positions_angstrom": [[2.519, 1.453, 5.5], [5.041, 5.821, 5.5], [7.562, 1.453, 5.5], [10.084, 5.821, 5.5], [3.491, 3.042, 5.79], [6.013, 7.41, 5.79], [8.534, 3.042, 5.79], [11.056, 7.41, 5.79], [5.7, 1.501, 5.789], [8.222, 5.868, 5.789], [10.744, 1.501, 5.789], [13.265, 5.868, 5.789], [5.932, 4.185, 5.789], [8.453, 8.552, 5.789], [10.975, 4.185, 5.789], [13.497, 8.552, 5.789], [15.128, 8.733, 6.62], [12.606, 4.366, 6.62], [10.085, 8.733, 6.62], [7.563, 4.366, 6.62], [5.042, 2.91, 7.114], [7.563, 7.278, 7.114], [10.085, 2.91, 7.114], [12.607, 7.278, 7.114], [4.088, 4.294, 7.987], [6.609, 8.661, 7.987], [9.131, 4.294, 7.987], [11.653, 8.661, 7.987], [4.322, 1.392, 7.987], [6.844, 5.76, 7.987], [9.365, 1.392, 7.987], [11.887, 5.76, 7.987], [6.716, 3.046, 7.987], [9.238, 7.413, 7.987], [11.76, 3.046, 7.987], [14.281, 7.413, 7.987], [2.522, 1.456, 8.915], [5.043, 5.824, 8.915], [7.565, 1.456, 8.915], [10.086, 5.824, 8.915], [0.0, 0.0, 9.448], [2.578, 4.343, 9.468], [5.036, 0.061, 9.468], [7.515, 4.332, 9.468], [1.012, 1.453, 10.446], [3.352, 5.985, 10.424], [6.084, 1.61, 10.384], [8.478, 5.767, 10.483], [3.228, -0.089, 10.425], [5.652, 4.465, 10.384], [8.323, 0.15, 10.445], [10.94, 4.46, 10.481], [3.396, 2.662, 10.384], [5.796, 7.134, 10.447], [8.551, 2.842, 10.424], [10.841, 7.246, 10.481], [5.044, 2.912, 11.301], [7.441, 7.215, 11.323], [10.206, 2.838, 11.321], [12.614, 7.421, 11.32], [2.674, 1.33, 11.799], [4.857, 5.756, 11.799], [7.6, 1.652, 11.798], [10.087, 5.824, 11.663], [6.697, 3.079, 12.496], [8.873, 6.79, 12.747], [11.806, 2.599, 12.67], [14.028, 7.179, 12.657], [4.073, 4.261, 12.497], [6.944, 8.56, 12.66], [9.858, 4.29, 12.746], [12.023, 8.926, 12.669], [4.361, 1.397, 12.498], [6.433, 5.95, 12.673], [9.29, 1.735, 12.658], [11.532, 6.393, 12.745], [15.13, 8.737, 12.856], [12.202, 4.468, 12.909], [10.206, 8.333, 12.908], [7.854, 4.673, 12.907], [11.316, 6.861, 15.167], [13.987, 7.54, 15.176], [14.668, 10.333, 15.175], [15.415, 12.987, 15.168], [16.747, 8.348, 15.174], [17.396, 11.025, 15.173], [18.334, 13.638, 15.301], [19.38, 9.064, 15.301], [20.178, 11.653, 15.237], [21.025, 14.375, 15.172], [22.112, 9.557, 15.174], [22.82, 12.257, 15.302], [18.672, 6.374, 15.166], [16.676, 14.104, 17.271], [14.382, 6.076, 17.302], [15.135, 8.741, 17.227], [15.901, 11.435, 17.247], [17.085, 6.729, 17.246], [17.818, 9.42, 17.301], [18.618, 12.078, 17.3], [19.806, 7.394, 17.27], [20.588, 10.089, 17.3], [21.326, 12.79, 17.3], [12.417, 8.057, 17.248], [13.204, 10.725, 17.302], [24.052, 13.46, 17.271], [11.255, 6.949, 19.545], [13.971, 7.621, 19.545], [14.747, 10.308, 19.545], [15.523, 12.996, 19.545], [16.686, 8.293, 19.545], [17.462, 10.98, 19.545], [18.238, 13.668, 19.545], [19.402, 8.965, 19.545], [20.178, 11.652, 19.545], [20.954, 14.34, 19.545], [22.118, 9.637, 19.545], [22.894, 12.324, 19.545], [18.626, 6.277, 19.545], [16.686, 14.116, 21.77], [14.359, 6.053, 21.77], [15.135, 8.741, 21.77], [15.91, 11.428, 21.77], [17.074, 6.725, 21.77], [17.85, 9.413, 21.77], [18.626, 12.1, 21.77], [19.79, 7.397, 21.77], [20.566, 10.085, 21.77], [21.342, 12.772, 21.77], [12.419, 8.069, 21.77], [13.195, 10.756, 21.77], [24.057, 13.444, 21.77]]}, "run_times": ["search of a film's placings with PET-MAD (132 atoms): 113 s on 16 vCPUs (AMD EPYC).", "r²SCAN+rVV10 relaxation of a slab, 5 runs (52 to 132 atoms): 69 to 387 s each on 16 vCPUs (AMD EPYC).", "r²SCAN+rVV10 levels of a slab (132 atoms): 88 s on 16 vCPUs (AMD EPYC)."]}